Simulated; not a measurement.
{"what": "Modifying a surface, as before an etch: H replaced by F, on Si(100)-(2×1), with one H on each dimer atom", "coverage": "4 exchanges in the cell, which is 3.4 per nm², or 1/2 for each (1×1) cell of the unreconstructed face", "series": "The coverage changes, through 1, 2, 4, 6 and 8 in the cell.", "method": "Plane-wave PAW DFT in our DFT code, with a smooth cutoff centred on 570 eV, a Γ-centred 3×3 mesh, a dipole correction, and Gaussian smearing of 0.02 eV, extrapolated to zero. Slabs and gases were relaxed in r²SCAN+rVV10. RPBE, rev-vdW-DF2 and HSE06 are single points on the r²SCAN+rVV10 structures and lattice, and of those only rev-vdW-DF2 has dispersion. The cell keeps the untreated lattice, so a modified layer can be strained. Energies have no zero-point, thermal or spin–orbit terms, and none is a barrier. Each slab's energy had a search for lower electronic states, spin-polarised ones included (a lighter one in HSE06). Each gas is the lowest of a few shapes, in each functional's own lowest spin, which needn't be the measured ground state.", "starting_surface": "H₂₄Si₅₆, over 118.2 Å². The slab was cut from the bulk crystal, with 7 atomic layers and an H-capped back. The lowest 2 layers and their H are held. This is the flat monohydride, whereas a wafer that was last cleaned in HF is rougher and richer in H.", "search": "Basin hopping with short anneals, on the learned potentials PET-MAD-XS and PET-MAD-S (1.6), which have no spin, tried 6,534 structures, with the added atoms on the surface, in its bonds and beneath it. The lowest structures on like materials, from other starting surfaces and with other added elements were also tried here, first on a learned potential. The surface's own atoms could move, but none was added or lost beyond the exchange, which fixes only the net composition. A structure didn't count if a molecule had come off (but for a hydride that hydrogen bonds hold), if two like added atoms had bonded, if one lay among the held atoms, or if it stood over 6 Å above the starting top. DFT calculated 8 of them and relaxed 6, with PET-MAD-S choosing the optimiser's steps. The lowest in this cell needn't be the real surface's form, nor one that it can reach.", "known_errors": "This kind's check against measurements passed for structures, and missed for energies and levels. In r²SCAN+rVV10, 25 bond lengths of adatoms on metals, Si and Ge were off by a mean 1.3% (0.03 Å), and the commonest site was right in all 30 layers, though for I on Ni(100) the lowest structure was a rebuilt one, and not the measured overlayer. It overbound H, O, Cl and I on metals by a mean 12% of the bond to the free atom (0.41 eV in 14 cases, against a mark of 8%), and by 28% in the four with a halogen. On those 14, rev-vdW-DF2 erred by 12% and RPBE by 5%. They take the lowest calculated coverage, which can be below the measured one. In r²SCAN+rVV10, eight changes of a work function, ionisation energy or electron affinity were off by a mean 38% (0.51 eV, against a mark of 25%), and 11 of 12 measured signs were right. The largest error was 87% (2.6 eV), for O on diamond, where the search found a rebuilt layer that the real surface needn't have. No binding energy was checked on a semiconductor. Against nine measured enthalpies of reactions among main-group gases, the bare electronic energies were off by a mean 2% (0.16 eV) in r²SCAN+rVV10, 8% in RPBE, 5% in rev-vdW-DF2 and 2% in HSE06. Against four of tungsten's fluorides, which also lack spin–orbit coupling, r²SCAN+rVV10 overbound by a mean 7% (0.9 eV). Removal energies haven't been checked against measurements, and aren't etch rates. They can jump by several eV between coverages, with how well the hole heals. Of about 1,600 whose remaining atoms another calculation also reached, a fifth were over 10% lower with the rest in its lowest known form. RPBE's removal energies can be far below the others'. In one test each on Si, TiN and HfO₂, relaxing the slabs in RPBE at its own volume raised them by 1, 5 and 19% (up to 0.65 eV), which closed under a fifth of that difference. A second search, twice as hard and from another seed, ended over 0.05 eV a cell above or below the first in 3 of 78 plain overlayers, and in 33 of 76 rebuilt layers. Those 33 differed by a median 3% of the mean reaction energy (0.04 eV), and four by over 10%. On the same structures and one k-point, VASP differed from our DFT code by a mean 0.7% in both 173 reaction energies (0.01 eV) and 100 removal energies (0.03 eV).", "lowest_structure_in_r²SCAN+rVV10": "The added atoms lie on the surface, and break none of its back bonds.", "reaction_energies_eV (negative is downhill)": [{"reaction": "H(surface) + HF(g) → F(surface) + H₂(g)", "mean_from_the_starting_surface": {"r²SCAN+rVV10": -1.01, "RPBE": -0.84, "rev-vdW-DF2": -0.97, "HSE06": -0.82}, "methods_on_its_sign": "they agree", "mean_from_2_to_4_in_the_cell": {"r²SCAN+rVV10": -1.0, "RPBE": -0.83, "rev-vdW-DF2": -0.96, "HSE06": -0.81}}, {"reaction": "H(surface) + 1/2 F₂(g) → F(surface) + 1/2 H₂(g)", "mean_from_the_starting_surface": {"r²SCAN+rVV10": -3.82, "RPBE": -3.54, "rev-vdW-DF2": -3.68, "HSE06": -3.73}, "methods_on_its_sign": "they agree"}], "taking_off_an_atom": {"about": "The energy to take one atom of the surface into the gas, alone or with ligands from within 5 Å. PET-MAD-S ranked up to 12 unlike atoms that have enough within that reach, mostly with only their own and the nearest others, and DFT relaxed what the easiest of those left behind. That had no further search, so each value is an upper bound on its reaction's energy in this cell. A lone atom was taken from a modified site. Bonds and moves are net changes, since a like atom can drop into the hole. Only these products were tried.", "from_this_surface": [{"leaves_as": "SiF(g)", "its_unpaired_electrons_in_r²SCAN+rVV10": 1, "energy_eV": {"r²SCAN+rVV10": 6.25, "RPBE": 5.31, "rev-vdW-DF2": 5.76, "HSE06": 6.16}, "methods_on_the_sign": "they agree", "bonds_cut": {"Si–Si": 3}, "its_ligands": "It had 1 of its 1 ligand already.", "atoms_tried": 4, "largest_move_of_the_rest_Å": 1.0}, {"leaves_as": "SiF₂(g)", "its_unpaired_electrons_in_r²SCAN+rVV10": 0, "energy_eV": {"r²SCAN+rVV10": 5.36, "RPBE": 4.3, "rev-vdW-DF2": 4.63, "HSE06": 5.12}, "methods_on_the_sign": "they agree", "bonds_cut": {"Si–Si": 3, "Si–H": 1, "Si–F": 2}, "net_bonds_gained_by_the_rest": {"Si–H": 1}, "its_ligands": "It had none of its 2 ligands, and took 2 from other atoms.", "atoms_tried": 3, "largest_move_of_the_rest_Å": 1.92}, {"leaves_as": "SiF₄(g)", "its_unpaired_electrons_in_r²SCAN+rVV10": 0, "energy_eV": {"r²SCAN+rVV10": 5.02, "RPBE": 4.36, "rev-vdW-DF2": 4.79, "HSE06": 4.97}, "methods_on_the_sign": "they agree", "bonds_cut": {"Si–Si": 3, "Si–H": 1, "Si–F": 4}, "net_bonds_gained_by_the_rest": {"Si–H": 1}, "its_ligands": "It had none of its 4 ligands, and took 4 from other atoms.", "atoms_tried": 1, "largest_move_of_the_rest_Å": 1.93, "with_the_rest_in_its_lowest_known_form": {"about": "Another calculation reached a lower structure of the remaining atoms, from another starting surface on the same held atoms. Getting there from this one may take several hops, which weren't calculated.", "energy_eV": {"r²SCAN+rVV10": 4.5, "RPBE": 3.61, "rev-vdW-DF2": 4.04, "HSE06": 4.43}}}], "from_the_starting_surface": [{"leaves_as": "SiH(g)", "its_unpaired_electrons_in_r²SCAN+rVV10": 1, "energy_eV": {"r²SCAN+rVV10": 6.92, "RPBE": 6.04, "rev-vdW-DF2": 6.48, "HSE06": 6.86}, "methods_on_the_sign": "they agree", "bonds_cut": {"Si–Si": 3}, "its_ligands": "It had 1 of its 1 ligand already.", "atoms_tried": 3, "largest_move_of_the_rest_Å": 1.04, "with_the_rest_in_its_lowest_known_form": {"about": "Another calculation reached a lower structure of the remaining atoms, by taking SiI off the surface with H replaced by I (1 in the cell). Getting there from this one may take several hops, which weren't calculated.", "energy_eV": {"r²SCAN+rVV10": 6.76, "RPBE": 5.9, "rev-vdW-DF2": 6.31, "HSE06": 6.73}}}]}, "the_modified_layer": {"about": "All in r²SCAN+rVV10, as means over each group. For the surface's own atoms, two numbers are the values before and after the modification. Bonds are judged by distance. A back bond joins two of the starting surface's atoms, other than H and terminal groups, and counts as broken once it's 25% longer or another atom has gone into it. ICOHP (more negative for a stronger covalent bond, and not a bond energy) and the bond order ICOBI come from our DFT code's own, still provisional projection, and compare only between bonds of the same elements. Bader's charges are left out where their basins are in doubt. Löwdin's depend on the projection, and show only trends.", "added_atoms": [{"atoms": "4 F, bonded to 1 Si", "height_over_those_Å": 1.5, "Bader_charge_e": -0.88, "Löwdin_charge_e": -0.47, "F–Si": {"length_Å": 1.609, "ICOHP_eV": -8.02, "ICOBI": 0.65}}], "lowest_and_highest_added_atom_over_the_starting_top_Å": [0.08, 0.09], "mean_distance_to_the_nearest_like_added_atom_Å": {"F": 5.23}, "the_surface's_atoms": [{"atoms": "4 Si, bonded to 1 F of the added atoms", "rise_Å": -0.02, "Bader_charge_e": [0.68, 0.83], "change_of_Löwdin_charge_e": 0.56, "back_bonds_an_atom": {"before": 3.0, "kept": 3.0}, "kept_back_bonds": {"to": "Si", "length_Å": [2.373, 2.375], "ICOHP_eV": [-5.35, -5.48], "ICOBI": [0.934, 0.894]}}], "broken_back_bonds_in_the_cell": 0}, "levels_eV": {"about": "The edges are the highest filled and lowest empty levels on the mesh, from the vacuum over the top face. The whole slab's are often states of its untreated back, so the upper half's take only levels with a third or more of their weight above about the starting slab's middle, and can jump by 1 eV or more as a level crosses that share. They are a thin slab's, which may be surface states, and aren't the bulk's ionisation energy or electron affinity.", "edges": {"r²SCAN+rVV10": {"before": {"whole_slab": [-5.22, -3.77], "upper_half": [-5.22, -3.77]}, "after": {"whole_slab": [-5.95, -4.61], "upper_half": [-5.95, -4.61]}}, "HSE06": {"before": {"whole_slab": [-5.46, -3.59], "upper_half": [-5.46, -3.59]}, "after": {"whole_slab": [-6.25, -4.47], "upper_half": [-6.25, -4.47]}}}, "rise_of_the_vacuum_level_over_the_held_atoms'_potential": {"r²SCAN+rVV10": 0.77, "RPBE": 0.73, "rev-vdW-DF2": 0.75, "HSE06": 0.83}}, "other_structures": {"others_that_r²SCAN+rVV10_relaxed_to_within_0.01_to_0.2_eV_a_cell": 2}, "structure": {"about": "Relaxed in r²SCAN+rVV10, in Cartesian Å, and without its 52 deepest atoms.", "cell": [[10.872, 0.0, 0.0], [0.0, 10.872, 0.0], [0.0, 0.0, 30.0]], "added": ["F 2.82 5.33 12.43", "F 8.26 10.77 12.43", "F 2.62 0.10 12.42", "F 8.05 5.54 12.42"], "others": ["H 5.57 8.02 12.35", "H 5.30 2.85 12.35", "H 0.14 2.58 12.35", "H 10.74 8.29 12.35", "Si 4.94 3.22 10.95", "Si 10.37 8.65 10.95", "Si 5.93 7.66 10.95", "Si 0.50 2.22 10.95", "Si 3.23 4.92 10.92", "Si 8.67 10.36 10.92", "Si 2.21 0.51 10.92", "Si 7.64 5.95 10.92", "Si 1.42 4.00 9.73", "Si 6.86 9.44 9.73", "Si 6.72 4.14 9.73", "Si 1.29 9.58 9.73", "Si 4.15 6.73 9.73", "Si 9.59 1.30 9.73", "Si 4.01 1.43 9.73", "Si 9.45 6.87 9.73", "Si 0.00 5.44 8.47", "Si 5.44 0.00 8.47", "Si 2.72 8.15 8.47", "Si 8.15 2.72 8.47"]}, "run_times": ["r²SCAN+rVV10 relaxation of the starting surface in our DFT code, with other functionals' single points (80 atoms): 309 s on 16 vCPUs (AMD EPYC).", "r²SCAN+rVV10 relaxations of a gas in our DFT code, with other functionals' single points, 7 runs (2 to 5 atoms): 29 to 1,851 s each on 8 vCPUs (AMD EPYC).", "relaxations with the treatment undone, on the learned potential PET-MAD-S (1.6): 96 s on 16 vCPUs (AMD EPYC).", "r²SCAN+rVV10 relaxations of the surfaces that products leave behind, in our DFT code, with other functionals' single points, 2 runs (75 to 78 atoms): 731 to 4,916 s each on 16 vCPUs (AMD EPYC).", "HSE06 single points in our DFT code, from r²SCAN+rVV10's states (80 atoms): 49 s on one H200.", "a look for atoms to remove, on the learned potential PET-MAD-S (1.6), 2 runs: 27 to 29 s each on 16 vCPUs (AMD EPYC).", "basin hopping on the learned potentials PET-MAD-XS and PET-MAD-S (1.6), 2 runs (80 atoms): 730 to 767 s each on 16 vCPUs (AMD EPYC, Intel Xeon).", "r²SCAN+rVV10 relaxations of a coverage's candidates in our DFT code, with other functionals' single points (80 atoms): 953 s on 16 vCPUs (AMD EPYC).", "relaxations with a learned potential, and not DFT, 2 runs (80 atoms): 1 s each on one shared H100.", "HSE06 single points in our DFT code, from r²SCAN+rVV10's states (80 atoms): 75 s on one H100."]}